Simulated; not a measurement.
{"formula": "CaZrO3", "space_group": "P4/mbm", "property": "phonon spectrum", "method": {"name": "harmonic phonons by finite displacements in r²SCAN", "program": "Our DFT code for the forces and phonopy 4.13 for the interpolation, with our own scripts for the force constants and sums", "known_error": "In our tests of r²SCAN, 11 of 136 crystals with a measured structure had an imaginary mode, and in 7 crystals whose lowest mode was at 20i to 73i cm⁻¹, VASP's lay within 9 cm⁻¹ of it."}, "notes": ["The force constants are from frozen waves at 10 distinct wavevectors, on a superlattice that is at least 16 Å across.", "The LO–TO splitting is from Born charges and ε∞ found by perturbation theory in our DFT code with r²SCAN.", "The optical frequencies at Γ are without the shift of the longitudinal modes.", "The zone's boundary is listed only where a wave doubles the cell.", "The dispersion's lines are in the reciprocal axes of the conventional cell, and run from Γ up to the wave that doubles the primitive cell. A point with * is interpolated, which is least sure for the lowest branches, and can make a real mode imaginary. At ζ = 0 the longitudinal modes have their shift for that direction.", "A negative frequency is an imaginary one.", "The remaining notes are on the crystal's structure and ground state.", "The gap in r²SCAN is typically 20 to 30% too narrow, by our tests."], "caution": "Some of these results are doubtful; see the notes after them.", "values": {"has_imaginary_modes": true, "most_imaginary_frequency_cm-1": -187, "most_imaginary_at": "Z", "highest_frequency_cm-1": 829, "optical_frequencies_at_gamma_cm-1": [-111, -111, -93, -93, 121, 121, 129, 144, 156, 189, 203, 203, 246, 272, 272, 276, 276, 349, 373, 373, 470, 518, 518, 571, 573, 590, 763], "highest_longitudinal_frequency_at_gamma_cm-1": 805, "frequencies_at_zone_boundary_cm-1": {"Z": [-187, -187, -33, -33, 116, 116, 138, 138, 165, 217, 217, 235, 238, 238, 245, 252, 323, 328, 328, 331, 383, 383, 450, 461, 502, 502, 561, 597, 815, 829], "A": [-142, -142, 68, 68, 103, 103, 123, 123, 139, 139, 207, 207, 218, 218, 279, 279, 307, 307, 399, 399, 411, 411, 443, 443, 483, 483, 595, 595, 817, 817], "R": [-125, -125, 40, 40, 95, 95, 104, 104, 136, 136, 203, 203, 255, 255, 297, 297, 307, 307, 345, 345, 420, 420, 431, 431, 530, 530, 575, 575, 822, 822], "X": [-97, -97, 88, 88, 113, 113, 131, 131, 133, 133, 153, 153, 231, 231, 255, 255, 268, 268, 296, 296, 313, 313, 459, 459, 541, 541, 582, 582, 744, 744], "M": [-22, -22, 96, 96, 112, 112, 142, 142, 158, 158, 161, 161, 206, 206, 220, 220, 272, 272, 294, 294, 313, 313, 478, 478, 498, 498, 581, 581, 734, 734]}, "dispersion_cm-1": {"(ζ, 0, 0)": {"ζ = 0": [-111, -104, -93, 0, 0, 0, 109, 121, 129, 144, 146, 156, 189, 203, 221, 246, 272, 272, 276, 349, 371, 373, 397, 470, 518, 571, 573, 590, 729, 763], "ζ = 1/4*": [-104, -96, -46, 65, 70, 81, 123, 133, 133, 147, 148, 153, 201, 224, 229, 246, 262, 266, 280, 319, 349, 356, 428, 469, 519, 562, 576, 587, 732, 759], "ζ = 1/2": [-97, -97, 88, 88, 113, 113, 131, 131, 133, 133, 153, 153, 231, 231, 255, 255, 268, 268, 296, 296, 313, 313, 459, 459, 541, 541, 582, 582, 744, 744]}, "(ζ, ζ, 0)": {"ζ = 0": [-111, -104, -93, 0, 0, 0, 109, 121, 129, 144, 146, 156, 189, 203, 221, 246, 272, 272, 276, 349, 371, 373, 397, 470, 518, 571, 573, 590, 729, 763], "ζ = 1/4": [-78, -49, -39, 63, 79, 121, 124, 138, 143, 145, 148, 172, 186, 210, 244, 251, 257, 273, 288, 307, 318, 347, 447, 473, 508, 548, 577, 586, 733, 750], "ζ = 1/2": [-22, -22, 96, 96, 112, 112, 142, 142, 158, 158, 161, 161, 206, 206, 220, 220, 272, 272, 294, 294, 313, 313, 478, 478, 498, 498, 581, 581, 734, 734]}, "(0, 0, ζ)": {"ζ = 0": [-111, -111, -93, -93, 0, 0, 0, 121, 121, 129, 156, 189, 198, 203, 203, 272, 272, 276, 276, 349, 373, 373, 403, 470, 518, 518, 571, 573, 763, 805], "ζ = 1/4*": [-141, -141, -73, -73, 83, 83, 131, 131, 151, 163, 210, 210, 221, 229, 236, 236, 256, 322, 322, 334, 373, 373, 434, 462, 515, 515, 567, 593, 797, 815], "ζ = 1/2": [-187, -187, -33, -33, 116, 116, 138, 138, 165, 217, 217, 235, 238, 238, 245, 252, 323, 328, 328, 331, 383, 383, 450, 461, 502, 502, 561, 597, 815, 829]}}, "density_of_states": {"bin_width_cm-1": 50, "percent_of_modes": [2, 6, 15, 7, 9, 10, 9, 5, 4, 4, 5, 7, 0, 0, 1, 3, 3], "percent_imaginary": 8.9}, "mean_frequency_cm-1": null, "zero_point_energy_meV_per_atom": null, "vibrational_entropy_J_per_K_mol_atoms": null, "isochoric_heat_capacity_J_per_K_mol_atoms": null}, "structure": {"cell": {"a": 5.656, "c": 4.126}, "sites": [["Ca", "2c", 0, 0.5, 0.5], ["Zr", "2a", 0, 0, 0], ["O", "2b", 0, 0, 0.5], ["O", "4g", 0.1743, 0.6743, 0]], "relaxed_in": "r²SCAN", "starting_structure": "a calculated one from the Alexandria database"}, "ground_state": {"method": "r²SCAN", "program": "our DFT code", "energy_above_hull_meV_per_atom": 80, "magnetic_order": "none"}, "notes_on_the_results": {"notes": ["There are imaginary modes at 10 of the 10 wavevectors that were calculated. The lowest calculated mode is 187i cm⁻¹ at Z. It has 91% of its kinetic energy on O. O moves furthest. So the crystal would distort at 0 K, unless zero-point motion prevents it. Heat can make such a structure stable, which harmonic phonons can't show.", "The sums over the modes don't count as values, since they need every mode to be real. With every imaginary mode, which is 8.9% of all, taken as a real one of the same size, the sums over the zone give a mean frequency of 302 cm⁻¹, a zero-point energy of 56.2 meV per atom, and at 298 K an entropy of 24.6 and a heat capacity of 20.3 J/(K·mol of atoms). The lowest gap in the spectrum runs from 597 to 729 cm⁻¹.", "The remaining notes are on the crystal's structure and ground state.", "The crystal lies 80 meV per atom above another structure of this formula, a measured one (COD 1532747) in space group Pnma."]}, "run_times": {"this_property": ["Our DFT code, r²SCAN single point, 28 runs: from 14 s (10 atoms, 96 k-points) to 47 s (20 atoms, 48 k-points) on 4 vCPUs (Intel Xeon), summing to 14 min.", "Our DFT code, r²SCAN single point, 26 runs (40 atoms, 24 k-points): 9 to 25 s each on 16 vCPUs, summing to 5.9 min.", "Our DFT code, r²SCAN DFPT permittivity and Born charges with their ground state (10 atoms, 72 k-points, further k-points of its own for the field's response): 46 s on 4 vCPUs (Intel Xeon).", "phonopy, phonon spectrum and thermal properties from given force constants (10 atoms): 2 s on 4 vCPUs (Intel Xeon).", "phonopy, phonon density of states from given force constants (10 atoms): 3 s on 4 vCPUs (Intel Xeon).", "phonopy, phonon dispersion from given force constants (10 atoms): 2 s on 4 vCPUs (Intel Xeon).", "Together these used 2.6 vCPU-hours."]}}